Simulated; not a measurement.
{"compound": "Lu(bipy)(C6H9O2)3", "formula": "C28H35LuN2O6", "g_per_mol": 670.6, "ligands_with_charges_guessed_from_their_bond_lengths": {"bipy": "c1ccnc(c1)-c1ccccn1, bound by 2 N in the start", "C6H9O2": "CCC(=O)C=C(C)[O-], bound by 2 O in the start"}, "crystal": "This packing is hypothetical. The start is the measured structure of Er(bipy)(C6H9O2)3 (at 293 K, Silva et al., 2014, doi:10.1039/c4dt00168k; COD 7029660), with its Er replaced by Lu. A real crystal of the compound, if there is one, may pack or join in another way, which would probably make it less volatile. As it's used here, it's in P2_1/c and is made of molecules, with 4 C28H35LuN2O6 in a primitive cell.", "method": "Plane-wave PAW DFT in VASP 6.6.1, at 520 eV, without spin–orbit coupling. rev-vdW-DF2 relaxed the crystal, with its cell and in its starting symmetry unless a mode at Γ proved clearly unstable, and the free molecule. r²SCAN-D4, r²SCAN+rVV10 and, in all but the dearest crystals, PBE0-D4 are single points on those structures. The compound is taken to stay this crystal and to evaporate whole: melting, other crystal forms, the loss of a ligand and decomposition weren't calculated, so a value doesn't show that it can be sublimed. Each molecule is in a cube that keeps it over 9 Å from its images, with a dipole correction. The crystal's k-mesh is 2×2×1 for its energies, in a primitive cell of 9.2×12.8×22.8 Å, and repeats over at least 10.5 Å for its relaxation. PBE0's exact exchange is cut off at 7 Å in both phases. No larger or smaller molecule was tried in the vapour. Its vibrations weren't calculated, so it has no vapour pressure, and the crystal's stability is untested.", "known_errors": ["In a check against measurements, rev-vdW-DF2 met our marks for enthalpies and temperatures, but missed our mark for changes between like compounds. They're mostly halides, carbonyls, cyclopentadienyls and β-diketonates, with no amide or alkoxide. Some vibrations, single points and gases' shapes were redone after its first scores.", "On 69 measured crystals the enthalpy's mean error was 13% in rev-vdW-DF2, 13% in r²SCAN-D4, 19% in r²SCAN+rVV10 and 11% in PBE0-D4, with biases of +8%, +3%, +17% and +3%. Part of that is the measurements', as two of one compound differ by 13% on average, in the 39 that have several. In rev-vdW-DF2 the change between 92 like pairs was off by 14 kJ/mol (81% of its mean size), with the right sign in 40 of the 53 changes of 10 kJ/mol or more.", "On 29, the kelvins at which a measured pressure is reached were off by 8%, 12%, 8% and 12%, in that order of methods, and the pressures by a mean 1.0, 1.6, 1.0 and 1.7 powers of ten. For the 16 metal-organics, hypothetical packings included, log10 of the calculated pressure over the measured one averaged +1.2, +1.9, +0.1 and +2.4, and 9 M(acac)3's entropies of sublimation were 12 to 20% too high, which r²SCAN+rVV10's high enthalpies offset.", "Hypothetical packings were off by 24% in 25 enthalpies and 15% in 6 temperatures, in rev-vdW-DF2. The worst temperature, ZrBr4's, was off by -44%.", "A second DFT program, our DFT code, repeated 44 early crystals' static energies on the same structures. It differed by a mean 1.5% in r²SCAN+rVV10, but was always lower in rev-vdW-DF2: by 4 to 7% for compounds with carbon, and by up to 18% for halides.", "In small crystals, 680 eV (six tested) or finer grids (five) moved the static energies by 0.6% at most. Another 3 Å on the least vacuum and the mesh's least repeat (eleven) moved them by up to 0.3%, or 2% in SbI3. A larger cell for the vibrations moved six crystals' entropies by up to 1.6%, and their lowest optical modes by up to 7%, but in 39 whose first cell had forces of over 0.04 eV/Å it moved the entropy by up to 6%, and in 17 of those a low mode by 10 to 58%. ", "For a random 30 early molecules of over 35 atoms, a longer search of the gas's shapes, from another seed, gained at most 0.6 kJ/mol (0.3% of the static energy). "], "spin": {"net_unpaired_electrons": "0", "about": "No other spin of the crystal's own molecule was calculated. The 4f shell of Lu is held in the core, and isn't counted."}, "sublimation": [{"change": "Lu(bipy)(C6H9O2)3, crystal → Lu(bipy)(C6H9O2)3, gas", "static_energy_kJ_per_mol": {"rev-vdW-DF2": 210.5, "r²SCAN-D4": 195.9, "r²SCAN+rVV10": 222.2, "PBE0-D4": 189.3, "range": "32.9 kJ/mol, 16% of their mean size"}, "enthalpy_at_298_K_kJ_per_mol_guessed_as_2RT_less": {"rev-vdW-DF2": 205.5, "r²SCAN-D4": 191.0, "r²SCAN+rVV10": 217.2, "PBE0-D4": 184.4, "range": "32.8 kJ/mol, 16% of their mean size"}}], "parts_of_the_first_static_energy_kJ_per_mol": {"parting_the_rigid_molecules_in_rev-vdW-DF2": 228.0, "their_relaxing_in_the_gas_in_rev-vdW-DF2": -17.6, "the_D4_term_of_r²SCAN-D4": 116.2, "the_D4_term_of_PBE0-D4": 193.1}, "in_rev-vdW-DF2": {"mean_bonds_Å": {"relaxed_crystal": {"Lu–O": 2.268, "Lu–N": 2.515}, "gas": {"Lu–O": 2.254, "Lu–N": 2.519}}, "crystal": {"density_g_per_cm3": 1.659, "short_contacts_between_molecules_Å": {"O···H": 2.26, "C···H": 2.6, "H···H": 2.08}, "space_group": "P2_1/c", "hall_symbol": "-P 2ybc", "cell_Å_and_degrees": [9.214, 22.787, 15.575, 90.0, 124.791, 90.0], "fractional_sites": "Lu 0.2865 0.8513 0.1646; O 0.4677 0.7886 0.1539; O 0.3073 0.8627 0.3166; O 0.2998 0.8962 0.0408; O 0.2403 0.7621 0.2103; O 0.5594 0.8878 0.2775; O 0.2170 0.9472 0.1679; N 0.0787 0.7980 0.9923; N 0.9698 0.8510 0.1003; C 0.8818 0.7114 0.8426; C 0.6188 0.8470 0.0371; C 0.0459 0.7284 0.8655; C 0.7440 0.8799 0.1242; C 0.8147 0.7399 0.8919; C 0.6720 0.8160 0.9827; C 0.4004 0.6926 0.1809; C 0.5582 0.9239 0.4209; C 0.2592 0.9984 0.0511; C 0.1393 0.7716 0.9416; C 0.9168 0.8813 0.1518; C 0.9151 0.7840 0.9651; C 0.8498 0.8177 0.0177; C 0.4858 0.7328 0.1551; C 0.3996 0.8972 0.3943; C 0.2875 0.9492 0.0086; C 0.2807 0.7092 0.2055; C 0.6295 0.9177 0.3620; C 0.2250 0.9951 0.1284; C 0.6018 0.7091 0.1233; C 0.3284 0.9104 0.4590; C 0.3019 0.9573 0.9177; C 0.0003 0.6527 0.1215; C 0.7498 0.0064 0.3286; C 0.1832 0.0452 0.2591; C 0.1855 0.6614 0.2224; C 0.7966 0.9509 0.3957; C 0.1923 0.0523 0.1651; H 0.8026 0.6771 0.7856; H 0.4827 0.8463 0.0142; H 0.1030 0.7087 0.8270; H 0.7062 0.9035 0.1697; H 0.6860 0.7270 0.8736; H 0.5763 0.7904 0.9136; H 0.4261 0.6459 0.1804; H 0.6301 0.9509 0.4913; H 0.2540 0.0416 0.0190; H 0.2700 0.7856 0.9644; H 0.0195 0.9072 0.2179; H 0.5298 0.7117 0.0373; H 0.6383 0.6630 0.1464; H 0.7218 0.7359 0.1571; H 0.2098 0.9384 0.4121; H 0.2858 0.8697 0.4767; H 0.4244 0.9337 0.5320; H 0.4349 0.9453 0.9396; H 0.2745 0.0027 0.8890; H 0.2075 0.9277 0.8540; H 0.9205 0.6928 0.1024; H 0.9298 0.6164 0.1291; H 0.0086 0.6429 0.0552; H 0.6617 0.9956 0.2448; H 0.8694 0.0276 0.3432; H 0.6807 0.0385 0.3463; H 0.0750 0.0155 0.2411; H 0.1604 0.0880 0.2823; H 0.3067 0.0263 0.3260; H 0.1745 0.6747 0.2866; H 0.2614 0.6203 0.2447; H 0.8707 0.9628 0.4791; H 0.8810 0.9218 0.3850; H 0.2977 0.0836 0.1823; H 0.0686 0.0717 0.0981"}, "gas": {"Lu(bipy)(C6H9O2)3": {"search": "The learned potential OrbMol-v2 relaxed 32 shaken starts, with any groups turned, and no other isomer tried. DFT relaxed the shape that it has in the crystal's start, and the potential's lowest. They ended within 0.3 kJ/mol.", "ligand_atoms_at_bonding_distance": "Lu has 2 N and 6 O", "dipole_D": 5.92, "structure_Å": "Lu 0.265 -0.200 0.020; O 2.127 0.106 -1.199; O -0.779 -2.173 -0.184; O 1.432 1.165 1.375; O -0.419 -0.273 -2.157; O 1.705 -1.666 0.894; O -0.698 -0.446 2.060; N -0.078 2.183 -0.743; N -2.116 0.594 -0.114; C -0.351 4.642 -2.019; C -4.789 1.255 -0.531; C 0.908 4.175 -1.650; C -4.445 0.049 0.077; C -1.470 3.870 -1.725; C -3.776 2.125 -0.921; C 1.476 0.277 -3.478; C 0.547 -3.734 1.026; C 0.851 0.511 3.585; C 0.995 2.938 -1.013; C -3.095 -0.237 0.267; C -1.303 2.639 -1.077; C -2.440 1.765 -0.701; C 2.415 0.290 -2.429; C -0.594 -3.340 0.308; C 1.637 1.191 2.635; C 0.113 -0.026 -3.288; C 1.644 -2.882 1.270; C -0.291 -0.241 3.254; C 3.875 0.537 -2.739; C -1.710 -4.336 0.082; C 2.806 2.029 3.100; C -2.078 0.743 -4.294; C 3.276 -2.502 3.165; C -1.231 -2.383 4.201; C -0.809 -0.091 -4.495; C 2.856 -3.418 2.011; C -1.126 -0.861 4.360; H -0.463 5.601 -2.529; H -5.835 1.519 -0.697; H 1.812 4.750 -1.852; H -5.205 -0.662 0.401; H -2.462 4.227 -2.002; H -4.029 3.075 -1.390; H 1.830 0.456 -4.494; H 0.599 -4.759 1.393; H 1.112 0.614 4.639; H 1.951 2.520 -0.689; H -2.762 -1.164 0.735; H 4.229 1.403 -2.157; H 4.061 0.712 -3.807; H 4.463 -0.332 -2.403; H -2.627 -3.970 0.574; H -1.928 -4.399 -0.995; H -1.473 -5.335 0.469; H 3.728 1.639 2.638; H 2.921 2.033 4.192; H 2.680 3.063 2.743; H -2.606 0.418 -3.386; H -2.760 0.638 -5.151; H -1.831 1.812 -4.183; H 3.453 -1.483 2.793; H 4.195 -2.870 3.645; H 2.486 -2.444 3.930; H -1.625 -2.637 3.207; H -1.894 -2.814 4.966; H -0.242 -2.858 4.296; H -1.088 -1.152 -4.631; H -0.270 0.223 -5.402; H 2.659 -4.441 2.368; H 3.680 -3.480 1.276; H -0.710 -0.598 5.345; H -2.135 -0.416 4.297"}}}, "run_times": ["r²SCAN single point on a molecule, to choose its spin, in VASP (72 atoms): 115 s on 32 vCPUs (AMD EPYC).", "rev-vdW-DF2 relaxation of a crystal and its cell in VASP (288 atoms): 4,533 s on 32 vCPUs (AMD EPYC).", "single points on a crystal, up to r²SCAN+rVV10, in VASP (288 atoms): 3,342 s on 32 vCPUs (Intel Xeon).", "single points on a crystal, up to PBE0, in VASP (288 atoms): 18,036 s on 32 vCPUs (Intel Xeon).", "rev-vdW-DF2 single point on a molecule in its crystal's shape, in VASP (72 atoms): 232 s on 32 vCPUs (Intel Xeon).", "a search of a molecule's shapes, with the learned potential OrbMol-v2 (72 atoms): 344 s on 8 vCPUs (AMD EPYC).", "rev-vdW-DF2 relaxation of a molecule in VASP, 2 runs (72 atoms): 1,454 to 4,461 s each on 32 vCPUs (AMD EPYC, Intel Xeon).", "single points on a molecule, up to r²SCAN+rVV10, in VASP (72 atoms): 1,274 s on 32 vCPUs (AMD EPYC).", "single points on a molecule, up to PBE0, in VASP (72 atoms): 869 s on 32 vCPUs (AMD EPYC)."]}